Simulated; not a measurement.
{"formula": "BaPd2S4", "space_group": "P2_1/m", "property": "pair of antisites", "of": {"defect": "Ba and Pd on each other's sites", "ends_as": "another defect, in which an exchanged atom lies far from the site that it was given", "charge": 0}, "method": {"name": "r²SCAN supercell, relaxed in a fixed cell", "program": "dft", "known_error": "It wasn't checked against measurement; in our tests larger cells changed it by up to 0.52 eV, and may change it by more where the two atoms aren't neighbours or leave their sites."}, "notes": ["Two nearby atoms of unlike elements, from among Ba and Pd, were exchanged in a supercell of 84 atoms that repeats every 13.4 Å, and all atoms were relaxed in the fixed cell.", "Only the neutral defect was calculated, though in a crystal with a gap a charged one may cost less.", "An element's sites are numbered in the order in which the structure lists them."], "values": {"energy_to_exchange_two_nearby_atoms_eV": 1.87}, "structure": {"cell": {"a": 6.753, "b": 6.82, "c": 7.269, "beta": 110.05}, "sites": [["Ba", "2e", 0.285, 0.25, 0.4945], ["Pd", "2a", 0, 0, 0], ["Pd", "2e", 0.517, 0.25, 0.0109], ["S", "2e", 0.0263, 0.25, 0.7876], ["S", "2e", 0.7964, 0.25, 0.5094], ["S", "4f", 0.3675, 0.0046, 0.1443]], "relaxed_in": "r²SCAN", "starting_structure": "a calculated one from the Materials Project"}, "ground_state": {"method": "r²SCAN", "program": "dft", "energy_above_hull_meV_per_atom": 0, "magnetic_order": "none"}, "notes_on_the_results": {"notes": ["The cheapest pair is Ba–Pd1 (3.85 Å), whose exchange takes 1.87 eV.", "The exchanged Pd ends 2.2 Å and the exchanged Ba ends 2.0 Å from the site that it was given, so the energy is that of what the swap turns into, and not of a plain pair of antisites. The distances that shorten by 0.4 Å or more, to under 3.6 Å, are 1 Ba–Pd from 4.46 to 3.01 Å, 1 Ba–Pd from 3.70 to 3.24 Å, 2 Pd–S from 3.30 to 2.36 Å, 2 Pd–S from 3.44 to 2.38 Å, 1 Ba–S from 4.69 to 3.11 Å and 2 Ba–S from 4.13 to 3.54 Å. In all, 1 Pd and 2 Ba move by 0.7 to 2.2 Å.", "The crystal's gap in r²SCAN is 1.07 eV, and the swap leaves no level deep in it, and no free electrons or holes. Its filled levels lie up to about 0.1 eV above the valence band.", "A learned potential (PET-OMat) gave DFT its first guess. It also pushed the atoms around this pair to look for other minima, and the lowest that it reached in that way led DFT to the form that counts. A further pair was relaxed only with that potential, which can't rule out Ba–Pd2 (3.54 Å).", "The remaining notes are on the crystal's structure and ground state.", "At its size, the gap in r²SCAN is typically 20 to 40% too narrow, by our tests, and can be under half the real one."]}, "run_times": {"this_property": ["The learned potential PET-OMat, relaxations of a supercell with an antisite pair (84 atoms, 2 defect positions): 72 s on 16 vCPUs (AMD EPYC).", "r²SCAN relaxation in a fixed cell, 2 runs (84 atoms, 4 k-points): 43 s (5 steps) and 45 s (6 steps) on 16 vCPUs (AMD EPYC).", "r²SCAN single point, 3 runs (84 atoms): from 42 s to 51 s (both of those: 4 k-points, spin-polarised) on 16 vCPUs (AMD EPYC), summing to 2.4 min.", "r²SCAN single point, 2 runs (14 atoms): 6 s (24 k-points) and 17 s (48 k-points) on 4 vCPUs (Intel Xeon).", "Together these used 82 vCPU-minutes.", "Its runs, timed or not, include those on the perfect crystal."]}}